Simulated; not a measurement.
{"formula": "TiMnPtAl", "space_group": "F-43m", "property": "electronic permittivity and Born charges", "method": {"name": "HSE06 perturbation theory, with the ions held, on the structure from r²SCAN", "program": "dft", "known_error": "In our tests of HSE06 on 19 crystals without moments, the electronic permittivity was typically 2% from the measured one, and at worst 35% too low."}, "notes": ["The indices and the reflectance, at normal incidence, hold well below the gap and above the vibrations, and the polarisability is by Clausius and Mossotti's relation.", "The structure's stability wasn't tested in HSE06.", "The values leave out spin–orbit coupling.", "The remaining notes are on the crystal's structure and ground state.", "In an intermetallic compound, boride, carbide or silicide of a transition metal, the gap in r²SCAN can be too wide as well as too narrow."], "caution": "Some of these results are doubtful; see the notes after them.", "structure": {"cell": {"a": 6.014}, "sites": [["Ti", "4a", 0, 0, 0], ["Mn", "4c", 0.25, 0.25, 0.25], ["Pt", "4d", 0.75, 0.75, 0.75], ["Al", "4b", 0.5, 0.5, 0.5]], "relaxed_in": "r²SCAN", "starting_structure": "a calculated one from the Open Quantum Materials Database"}, "values": {"electronic_permittivity": 19.5, "refractive_index": 4.42, "principal_refractive_indices": [4.417, 4.417, 4.417], "birefringence": 0.0, "reflectance_below_the_gap": 0.398, "electronic_polarisability_Å3_per_formula_unit": 11.2, "electronic_permittivity_tensor": [[19.5, 0, 0], [0, 19.5, 0], [0, 0, 19.5]], "born_charges_e": [{"site": "Ti", "mean": 4.83}, {"site": "Mn", "mean": -3.39}, {"site": "Pt", "mean": -4.27}, {"site": "Al", "mean": 2.83}]}, "ground_state": {"method": "r²SCAN", "program": "dft", "energy_above_hull_meV_per_atom": 44, "magnetic_order": "none"}, "notes_on_the_results": {"notes": ["Where the gap without exact exchange is narrow or closed, as it is here, HSE06's electronic permittivity can be far off."]}, "run_times": {"this_property": ["HSE06 single point (4 atoms, 5×5×5 k-mesh): 7 s on 16 vCPUs (AMD EPYC).", "HSE06 DFPT permittivity and Born charges with their ground state (4 atoms, 5×5×5 k-mesh, further k-points of its own for the field's response): 21 s on 16 vCPUs (AMD EPYC).", "Together these used 7.5 vCPU-minutes."]}}